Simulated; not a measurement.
{"material": "amorphous Hf₃₉La₃₅Zr₂₆ oxynitride with 43% N", "family": "amorphous high-κ oxides", "design": {"base": "La", "second": "Zr", "second_percent": 26, "third": "Hf", "third_percent": 39, "fourth": null, "fourth_percent": 0, "nitrogen": 43}, "nominal_atomic_percent": {"Hf": 15.59, "La": 13.99, "N": 25.81, "O": 34.22, "Zr": 10.39}, "method": "One cell of this glass, which learned potentials quenched from the melt and DFT then relaxed. One cell's values scatter about the glass's. Springs kept the hot anions from pairing. So fast a quench leaves more disorder than a real glass has, and the composition may really crystallise or unmix. VASP then calculated the cells in r²SCAN+rVV10 at one k-point, without spin. A cell counts as relaxed if no force is over 0.15 eV/Å. A learned potential proposes how the ions follow a strain or a field, and directions in which it slides are pinned. That can leave one cell's modulus a fifth too high. The moduli are Voigt's averages, an upper bound. Neighbours are counted within 1.32 times the cation's usual distance to its three nearest anions, and their means are over the cations. The mean bond length averages each kind of bond's median. The formation energy is from the elements' crystals and molecules, whose runs had their own cutoff and k-meshes, with no correction. The electrons' responses are plain r²SCAN's. The spectrum is of independent electrons on a finer mesh, with the empty bands raised by HSE06's shift. Tauc's line is fitted where α is 30,000 to 200,000 per cm, and no gap is given where it ends well below the cells' lowest transitions. The index is at 633 nm, from ε∞ in a finite field, with that spectrum's dispersion.", "check_against_measurements": {"summary": "Against measurements on dense films and bulk glasses of oxides and oxynitrides, this method's mean error, and its root-mean-square error in a change, were: density 1% low and 5% (45 cases); Young's modulus 18% low and 21% (29 cases); index 1% high and 3% (34 cases); dielectric constant κ 3% low and 37% (76 cases); Tauc gap 13% low and 23% (31 cases, and 1 with no value). Over amorphous materials of all sorts, they were 1% high and 2% for 50 bond lengths, and 1% high and 13% for 53 coordination numbers. No formation energy or thermal conductivity was compared.", "properties": {"density": {"bar": "met", "least_change_taken_as_resolved": "12%"}, "Young's modulus": {"bar": "missed, with an error in a change of 21% (23% among films), against a bar of 11% and 64% for predicting no change", "least_change_taken_as_resolved": "26%"}, "refractive index": {"bar": "missed, with an error in a change of 4.1% among films, against a bar of 3.5% and 19% for predicting no change", "least_change_taken_as_resolved": "7%"}, "dielectric constant κ": {"bar": "missed, with an error in a change of 37% (45% among films), against a bar of 15% and 90% for predicting no change", "least_change_taken_as_resolved": "57%"}, "Tauc gap": {"bar": "missed, with an error in a change of 23%, against a bar of 9% and 39% for predicting no change", "least_change_taken_as_resolved": "26%"}, "mean bond length": {"bar": "missed, with an error in a change of 2.7% among films, against a bar of 2% and 22% for predicting no change", "least_change_taken_as_resolved": "4%"}, "mean coordination number": {"bar": "missed, with an error in a change of 13% (15% among films), against a bar of 10% and 69% for predicting no change", "least_change_taken_as_resolved": "17%"}}}, "known_limit": "In the comparison with measurements, five of nine films with much La or Zr had a calculated κ of 1.6 to 1.8 times the measured one, though two of LaLuO₃ had a third too little. So a rise in κ that comes from adding either may not be real.", "atoms_in_the_cell": {"Hf": 16, "La": 14, "N": 26, "O": 36, "Zr": 11}, "density_g_per_cm3": 7.277, "youngs_modulus_gpa": 112.721, "mean_coordination": 5.951, "mean_bond_length_angstrom": 2.299, "formation_energy_ev_per_atom": -2.799, "static_dielectric_constant": 25.984, "refractive_index": 2.415, "tauc_gap_ev": 3.261, "bulk_modulus_gpa": 102.274, "shear_modulus_gpa": 42.817, "electronic_dielectric_constant": 5.459, "hse06_gap_between_levels_at_gamma_ev": 3.245, "failures": [], "structure_from_the_learned_potential": {"cubic_cell_side_angstrom": 11.56, "positions_angstrom": {"Hf": [[6.563, 5.481, 9.005], [6.854, 3.289, 1.178], [8.116, 6.619, 5.728], [3.933, 2.365, 2.502], [11.058, 7.45, 5.51], [0.295, 3.648, 1.766], [10.091, 4.376, 10.601], [4.946, 7.879, 10.27], [11.01, 6.844, 2.391], [3.149, 3.558, 8.339], [6.025, 1.309, 7.784], [8.006, 2.259, 9.735], [2.04, 4.719, 4.569], [10.526, 9.175, 0.221], [5.506, 5.382, 3.089], [5.409, 8.811, 4.068]], "La": [[7.219, 10.64, 10.05], [2.679, 7.256, 2.301], [8.884, 4.376, 3.493], [11.434, 4.207, 7.167], [0.702, 9.566, 8.296], [7.644, 7.041, 0.545], [6.734, 0.882, 3.838], [0.443, 1.552, 9.682], [3.166, 6.907, 6.932], [1.587, 11.549, 1.849], [9.956, 9.788, 3.428], [5.354, 4.175, 6.101], [9.528, 11.194, 6.936], [2.722, 1.402, 5.655]], "N": [[9.679, 6.701, 4.132], [0.979, 0.012, 4.185], [9.783, 3.254, 8.929], [9.592, 8.237, 1.682], [7.186, 5.14, 1.938], [2.033, 7.714, 8.836], [10.533, 2.611, 2.832], [4.6, 10.045, 10.436], [6.774, 7.8, 9.347], [7.909, 1.84, 2.098], [3.9, 0.574, 1.08], [6.93, 8.457, 5.375], [6.948, 3.571, 8.318], [11.429, 9.409, 6.101], [4.245, 2.246, 7.301], [0.532, 8.328, 3.651], [8.078, 0.993, 8.083], [5.971, 1.306, 9.895], [10.272, 1.94, 6.34], [11.048, 2.719, 0.063], [5.669, 10.812, 7.593], [10.75, 10.999, 1.28], [5.656, 5.762, 10.841], [1.056, 5.392, 2.843], [3.064, 3.264, 10.354], [9.628, 7.175, 7.078]], "O": [[4.252, 0.898, 3.863], [6.838, 2.183, 5.862], [5.905, 10.276, 2.818], [5.748, 3.192, 3.138], [2.589, 4.614, 6.686], [2.468, 10.485, 6.838], [3.395, 3.251, 4.337], [0.919, 6.136, 5.834], [3.515, 8.813, 4.739], [10.351, 5.212, 1.222], [8.787, 9.057, 10.787], [0.209, 5.232, 9.762], [1.362, 2.643, 7.939], [6.609, 6.366, 7.122], [8.23, 3.589, 11.297], [4.511, 8.437, 8.14], [3.861, 4.928, 1.921], [2.68, 0.331, 9.552], [8.983, 4.597, 5.946], [8.696, 0.762, 10.966], [9.277, 0.162, 4.424], [4.516, 5.212, 8.303], [1.93, 2.426, 2.023], [3.833, 5.851, 4.589], [10.942, 11.305, 8.843], [8.256, 9.528, 8.094], [3.026, 6.661, 11.372], [5.861, 8.503, 0.427], [10.998, 8.168, 9.878], [2.965, 9.55, 1.744], [6.83, 5.342, 4.63], [0.559, 7.776, 0.712], [8.681, 5.962, 9.977], [5.265, 7.371, 2.765], [4.943, 2.948, 0.621], [0.834, 3.103, 5.064]], "Zr": [[4.1, 1.429, 10.749], [4.002, 4.794, 11.437], [11.023, 1.541, 4.512], [4.659, 10.208, 1.036], [3.89, 10.454, 8.512], [9.693, 1.341, 1.099], [8.553, 2.867, 6.95], [1.557, 9.748, 4.949], [1.151, 6.898, 10.376], [9.062, 7.772, 9.01], [6.44, 8.77, 7.418]]}}, "structure_relaxed_by_dft": {"cubic_cell_side_angstrom": 11.545, "positions_angstrom": {"Hf": [[6.565, 5.498, 8.982], [6.805, 3.307, 1.197], [8.116, 6.575, 5.689], [3.912, 2.356, 2.501], [11.061, 7.452, 5.566], [0.309, 3.645, 1.746], [10.03, 4.374, 10.631], [4.932, 7.886, 10.275], [10.996, 6.853, 2.405], [3.148, 3.557, 8.334], [6.052, 1.273, 7.694], [7.884, 2.264, 9.749], [2.035, 4.706, 4.544], [10.523, 9.178, 0.224], [5.482, 5.398, 3.113], [5.412, 8.832, 4.058]], "La": [[7.261, 10.605, 9.988], [2.679, 7.272, 2.317], [8.899, 4.366, 3.465], [11.444, 4.3, 7.188], [0.886, 9.65, 8.4], [7.629, 7.04, 0.558], [6.724, 0.895, 3.838], [0.256, 1.565, 9.579], [3.207, 6.877, 6.864], [1.578, 11.521, 1.871], [9.916, 9.78, 3.442], [5.389, 4.123, 6.113], [9.548, 11.125, 6.922], [2.667, 1.448, 5.667]], "N": [[9.67, 6.737, 4.137], [0.927, 0.018, 4.215], [9.743, 3.262, 8.934], [9.573, 8.251, 1.683], [7.17, 5.152, 1.955], [1.921, 7.538, 8.69], [10.517, 2.62, 2.813], [4.578, 10.046, 10.412], [6.769, 7.786, 9.323], [7.889, 1.861, 2.089], [3.873, 0.595, 1.057], [6.949, 8.434, 5.334], [6.94, 3.585, 8.277], [11.499, 9.375, 6.233], [4.227, 2.185, 7.336], [0.537, 8.331, 3.689], [8.099, 0.967, 8.103], [5.919, 1.293, 9.837], [10.358, 1.864, 6.425], [11.016, 2.704, 0.057], [5.733, 10.777, 7.534], [10.729, 10.988, 1.298], [5.649, 5.769, 10.816], [1.059, 5.398, 2.797], [3.024, 3.281, 10.356], [9.618, 7.067, 7.072]], "O": [[4.193, 0.876, 3.851], [6.865, 2.161, 5.867], [5.938, 10.295, 2.808], [5.718, 3.189, 3.116], [2.621, 4.578, 6.638], [2.528, 10.533, 6.814], [3.409, 3.252, 4.345], [0.937, 6.115, 5.78], [3.529, 8.781, 4.767], [10.324, 5.225, 1.223], [8.795, 9.026, 10.756], [0.159, 5.199, 9.775], [1.35, 2.688, 7.934], [6.557, 6.379, 7.084], [8.176, 3.596, 11.286], [4.47, 8.463, 8.16], [3.857, 4.939, 1.92], [2.588, 0.301, 9.529], [9.031, 4.518, 5.89], [8.652, 0.771, 10.961], [9.247, 0.215, 4.399], [4.525, 5.183, 8.286], [1.903, 2.411, 2.075], [3.816, 5.866, 4.547], [10.857, 11.157, 8.895], [8.269, 9.446, 8.038], [3.041, 6.706, 11.313], [5.869, 8.524, 0.412], [11.021, 8.174, 9.872], [3.007, 9.567, 1.804], [6.83, 5.293, 4.637], [0.567, 7.807, 0.722], [8.662, 5.962, 9.966], [5.276, 7.382, 2.759], [4.918, 2.938, 0.603], [0.807, 3.129, 5.032]], "Zr": [[4.04, 1.428, 10.696], [3.991, 4.805, 11.429], [10.993, 1.538, 4.526], [4.675, 10.235, 1.037], [3.952, 10.491, 8.459], [9.673, 1.341, 1.099], [8.643, 2.833, 7.016], [1.57, 9.75, 4.98], [1.123, 6.861, 10.338], [9.105, 7.751, 9.003], [6.438, 8.703, 7.387]]}}, "run_times": ["melt and quench on the learned potential PET-MAD-S 1.6 (with VASP's single points, to correct its pressure), 6 runs (100 to 103 atoms): 8,453 to 10,747 s each on 4 vCPUs (AMD EPYC).", "r²SCAN+rVV10 relaxation in VASP, 6 runs (100 to 103 atoms): 526 to 2,606 s each on 16 vCPUs (AMD EPYC, Intel Xeon).", "r²SCAN response to a field in VASP, 4 runs (100 to 103 atoms): 1,921 to 6,575 s each on 16 vCPUs (AMD EPYC, Intel Xeon).", "r²SCAN+rVV10 force constants in VASP, 4 runs (100 to 103 atoms): 1,136 to 1,842 s each on 16 vCPUs (AMD EPYC).", "r²SCAN+rVV10 elastic constants in VASP, 6 runs (100 to 103 atoms): 1,141 to 2,738 s each on 16 vCPUs (AMD EPYC, Intel Xeon).", "HSE06 levels in VASP, 4 runs (100 to 103 atoms): 411 to 868 s each on 16 vCPUs (AMD EPYC, Intel Xeon).", "r²SCAN optical spectrum in VASP, 4 runs (100 to 103 atoms): 975 to 1,408 s each on 16 vCPUs (AMD EPYC, Intel Xeon)."]}